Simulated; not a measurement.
{"formula": "TiGeTe6", "space_group": "C2/m", "property": "band gap", "method": {"name": "HSE06, without phonons or spin–orbit coupling, but for the values that name the coupling", "program": "dft"}, "notes": ["HSE06's band edges were sought on its k-mesh, at points where the ground state's bands lie at or near their edges, and where its own levels pointed to a narrower gap. So a place that symmetry doesn't fix is usually taken from those bands, and is only rough.", "The change that spin–orbit coupling makes to the gap is from HSE06 made self-consistent with it.", "In our tests on 16 gaps under 4 eV, HSE06 with the coupling was 0.2 eV narrower than measured on average, and it can be 1 eV narrower in an ionic crystal.", "Coordinates of k are in the reciprocal axes of the conventional cell."], "structure": {"cell": {"a": 14.289, "b": 3.916, "c": 17.631, "beta": 104.96}, "sites": [["Ti", "4i", 0.2357, 0, 0.2598], ["Ge", "4i", 0.2203, 0, 0.4066], ["Te", "4i", 0.0893, 0, 0.1163], ["Te", "4i", 0.1281, 0, 0.6545], ["Te", "4i", 0.1831, 0, 0.8202], ["Te", "4i", 0.3456, 0, 0.9812], ["Te", "4i", 0.3746, 0, 0.5361], ["Te", "4i", 0.4149, 0, 0.7459]], "relaxed_in": "r²SCAN+rVV10", "starting_structure": "a calculated one from the Materials Project"}, "values": {"band_gap_eV": 0.56, "gap_type": "indirect", "valence_top_at": "zone-boundary point k = (0, 0, 0.5)", "conduction_bottom_at": "near k = (1, 0.19, −0.5)", "least_direct_gap_eV": 0.76, "least_direct_gap_at": "zone-boundary point k = (1, 0, −0.5)", "band_gap_with_spin_orbit_eV": 0.48, "least_direct_gap_with_spin_orbit_eV": 0.62}, "ground_state": {"method": "r²SCAN+rVV10", "program": "dft", "energy_above_hull_meV_per_atom": 0, "band_gap_eV": 0.38, "band_gap_with_spin_orbit_eV": 0.33, "magnetic_order": "none"}, "notes_on_the_results": {"on_the_method": {"known_error": "In our tests on 27 semiconductors to which it gave under 1 eV, HSE06 missed the measured gap by 0.2 eV on average."}}, "run_times": {"this_property": ["HSE06 single point with band energies (16 atoms, 40 k-points, bands at 9 k-points): 46 s on 32 vCPUs (AMD EPYC).", "HSE06 single point with band energies (16 atoms, 12 k-points, bands at 4 k-points): 69 s on 16 vCPUs (AMD EPYC).", "HSE06 single point (16 atoms, 40 k-points): 4.5 min on 32 vCPUs (AMD EPYC).", "HSE06+SOC single point with band energies (16 atoms, 12 k-points, bands at 4 k-points): 3.4 min on 32 vCPUs (AMD EPYC).", "Together these used 4.9 vCPU-hours."]}}